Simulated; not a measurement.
{"formula": "CoPdZn2", "space_group": "P4/mmm", "property": "magnetocrystalline anisotropy and orbital moments", "method": {"name": "r²SCAN with spin–orbit coupling, in the projected form, by second variation, summed by tetrahedra", "program": "dft", "known_error": "On 20 ferromagnetic metals in our tests, given their measured structures and orders, it had the measured easy direction for 16 and the anisotropy constant within a factor of two for 10, but another order can reverse its sign. r²SCAN has no unique form for spins that can tilt. On 60 random magnets with small cells, in the DFT code but with smearing, older PAW data and coarser k-meshes, the spin–orbit part in its multicollinear form, which we trust less, differed from the projected form's by a median of 21%, and had the other sign for 6. In the projected form, second variation came within 10% of self-consistent runs for 56 of the 58 of those that had both."}, "notes": ["The anisotropy is for 0 K, and includes the dipolar energy. We haven't tested the orbital moments against measurements.", "The remaining notes are on the crystal's structure and ground state.", "r²SCAN puts the magnetic metals Cr, Fe and Co too low in energy beside many of their compounds, so one that has been made can seem unstable, most of all where that element is among its competing phases.", "r²SCAN can give a metal moments that are too large, or that the real one lacks, and can choose the wrong order."], "structure": {"cell": {"a": 2.842, "c": 6.482}, "sites": [["Co", "1a", 0, 0, 0], ["Pd", "1b", 0, 0, 0.5], ["Zn", "2h", 0.5, 0.5, 0.2397]], "relaxed_in": "r²SCAN", "starting_structure": "a calculated one from the Alexandria database"}, "values": {"anisotropy_constant_MJ_per_m3": -0.68, "anisotropy_energy_meV_per_magnetic_atom": -0.22, "easy_plane_at_right_angles_to": "c", "direction_is_clear_of_the_k_point_error": true, "field_that_turns_it_out_of_the_plane_T": 5.0, "spin_magnetisation_T": 0.34, "orbital_moments_μB": {"spins along c": {"Co": 0.07}, "spins along a": {"Co": 0.071}}}, "ground_state": {"method": "r²SCAN", "program": "dft", "energy_above_hull_meV_per_atom": 78, "magnetic_order": "ferromagnetic"}, "notes_on_the_results": {"notes": ["Spin–orbit coupling is added to the collinear state by second variation. In r²SCAN the spin moments within atomic spheres are Co 1.64 μB.", "The spins lie in the plane at right angles to c. Along c they cost 0.222 meV per magnetic atom more, so K = −0.68 MJ/m³, to within about 0.05 from the k-points and how they are summed.", "In meV per magnetic atom, the energy along a less that along c is made of −0.202 from spin–orbit coupling in second variation with smearing, +0.004 from removing the smearing and −0.024 from the dipolar fields between the atoms (without a sample's shape). Half the change in each element's spin–orbit energy is Co −0.204, Pd +0.039, Zn −0.041. That splits what two elements cause together equally between them, and would add up to the first part if second order were exact.", "Orbital moments are means over a site's atoms, projected on orthogonalised (Löwdin) atomic orbitals, in second variation, and positive where parallel to the atom's spin.", "As a magnet it has no easy axis, and so no magnetic hardness.", "The dipolar part is summed over the spin density of the run without spin–orbit coupling. It leaves out each atom's field on itself, taking an atom to be all the points that lie nearest to it.", "In its projected form, r²SCAN sees the spin density only along the direction that is being tested, so a tilt of the spins away from that direction has no exchange field.", "The finest k-mesh has 8,112 points. The directions' energies are summed on it by tetrahedra, which have no smearing but converge more slowly with the k-mesh. The density, the spin and orbital moments and the elements' shares have a Gaussian smearing of 0.1 eV. The PAW data and the cutoff, of 561 eV, are the defaults of the DFT code."]}, "run_times": {"this_property": ["r²SCAN single point (4 atoms, 1,014 k-points, spin-polarised): 31 s on 4 vCPUs (Intel Xeon).", "NumPy and SciPy, dipolar sum over the spin density: 3 s on 4 vCPUs (Intel Xeon).", "r²SCAN single point with force-theorem magnetic anisotropy, continued from the converged state (4 atoms, 1,014 k-points, 8,112-point k-mesh for the non-self-consistent bands, spin-polarised): 3.5 min on 4 vCPUs (Intel Xeon).", "Together these used 16 vCPU-minutes."]}}